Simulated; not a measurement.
{"material": "amorphous SiO₂/largely crystalline HfO₂ with an oxide layer of 75% Lu and 25% Sr", "family": "dipole layers between amorphous silica and largely crystalline hafnia", "design": {"dopant": "Lu", "codopant": "Sr", "share": 25}, "added_cations_1e14_per_cm2": {"Lu": 5.44, "Sr": 1.81}, "method": "Learned potentials made this structure. NEP89 quenched the two films, and PET-MAD relaxed them, and then, with every mass set to 25 u, melted the middle of the stack at 5000 K, held it at 3200 K for 4.5 ps, cooled it to 1400 K in 9 ps and then to 100 K, and relaxed it. r²SCAN at 500 eV (PAW, Γ point, dipole correction) then relaxed it for up to 12 steps, towards 0.12 eV/Å. Atoms tagged 0 stayed where the potentials put them, and those tagged 2 moved as one body. The undoped stacks' and crystalline oxides' values were calculated beforehand in the DFT code, with the same PAW files. A threshold shift is the vacuum step of a blank, which is the same stack with a layer of HfO₂, less this stack's.", "check_against_measurements": "This method missed its check: for six elements, differences between mean shifts were 0.32 V off, where 0.25 was allowed and predicting no change gives 0.44. That supports a large change's direction, and not its size. The other quantities are unchecked. No measured shift was compared for Lu. Measured with Sr alone, in other stacks: the most negative of five caps of unknown dose (Kirsch et al., Applied Physics Letters, 2008), whose shifts were 0.25 to 0.6 V in size (Sivasubramani et al., VLSI Symposium 2007).", "limits": "There is no silicon channel, gate metal or fixed charge, and the layer was put at the interface by hand. The potentials have no explicit long-range electrostatics. PET-MAD's energies favour large dipoles more than r²SCAN's do, so it probably exaggerates differences between layers. The slab's free faces can set its gap. The melt's height is fixed by an assumed volume for each oxide, which the added thickness mostly repeats.", "note": "This is one small glass. Its step scatters from glass to glass by 0.6 to 1.2 V, depending on the layer, so only the mean of many is a prediction. A state's shares are as the DFT code divides it among the atoms, and another division would give other shares.", "zero_of_the_shifts": "The blank only adds HfO₂ to HfO₂, which should shift nothing, yet its vacuum step lies 0.26 ± 0.05 V from that of the stack with no layer, for an unknown cause. So the zero of these shifts is unsure by about that much, and those from the blank were mostly more negative than the measured ones.", "threshold_shift_of_all_cells_V": {"mean": -0.418, "standard_error": 0.079, "cells": 126, "mean_from_the_stack_with_no_layer": -0.154}, "r2SCAN": {"vacuum_step_hafnia_less_silica_eV": -2.568, "slab_gap_eV": 3.619, "highest_filled_state_shares": {"O": 0.93, "Si": 0.02, "Hf": 0.0, "Lu": 0.04, "Sr": 0.0}, "lowest_empty_state_shares": {"O": 0.4, "Si": 0.0, "Hf": 0.59, "Lu": 0.0, "Sr": 0.0}, "threshold_shift_V": 1.229, "largest_force_left_eV_per_angstrom": 0.076, "dopants": {"Lu": {"effective_coordination_number": 5.18, "oxygen_bond_angstrom": 2.209, "share_of_its_oxygens_on_Si": 0.75, "share_of_its_oxygens_on_Hf": 0.25}, "Sr": {"effective_coordination_number": 5.32, "oxygen_bond_angstrom": 2.579, "share_of_its_oxygens_on_Si": 0.9, "share_of_its_oxygens_on_Hf": 0.3}}, "Si_O_Si_bridges": 38, "oxygens_on_one_Si": 21, "O_O_bonds": 0}, "structure_from_the_learned_potentials": {"cell_angstrom": [10.5, 10.5, 29.0], "elements": "O Si O O O O Si O O O Si O O O Si O O Si O Si O Si O O O Si O Si Si O Si Si O O O O Si O O O O O Si O O O O O Si Si Si Si O O O O O O O O Si O O Si Si Si O O Si O Si O Hf O O O Hf Hf Hf O O O Hf Hf O O O Hf Hf O O Hf O O O O Hf O O Hf Hf Hf O O O O O O Hf O Hf O O O O O Hf O Hf Hf O Hf O Hf O O O O O O Hf O Hf O O O O O Hf Hf O O O O Lu Sr Lu O O O Lu Lu O O O O O Lu O O O Lu Sr", "tags": "1010111101100101101110101000101111011100001000010010101001000001011011002222222111221221121211111221122211222111212121212121212122112212121112111111111111111111111", "positions_angstrom": [[6.043, 2.388, 13.533], [9.276, 6.598, 8.774], [1.202, 9.957, 9.95], [2.996, 5.014, 5.056], [9.042, 2.746, 10.06], [8.259, 8.629, 11.108], [0.272, 1.99, 15.101], [10.029, 10.44, 12.077], [1.563, 6.036, 6.787], [8.657, 6.216, 10.204], [1.102, 0.068, 11.478], [9.256, 2.443, 7.341], [2.486, 1.594, 8.781], [8.088, 9.833, 13.458], [8.118, 1.306, 7.23], [7.698, 0.646, 11.127], [3.828, 6.633, 11.81], [5.619, 5.34, 8.328], [2.866, 0.616, 11.272], [2.623, 0.253, 9.694], [7.948, 4.017, 12.755], [3.418, 9.474, 7.31], [5.182, 0.568, 15.162], [8.483, 7.932, 8.255], [6.453, 8.478, 15.388], [4.455, 5.193, 5.759], [5.246, 6.572, 5.397], [1.819, 4.564, 6.124], [5.164, 2.166, 14.879], [4.248, 5.209, 7.417], [4.975, 7.899, 15.767], [0.139, 3.082, 10.196], [1.369, 5.787, 13.967], [0.476, 4.269, 11.244], [0.328, 7.123, 8.72], [6.567, 6.72, 11.758], [8.464, 9.999, 11.906], [0.996, 8.039, 15.028], [0.644, 3.569, 8.628], [4.739, 2.2, 7.474], [10.146, 8.079, 6.346], [4.772, 8.794, 6.735], [8.152, 7.059, 11.522], [6.522, 4.073, 7.808], [7.016, 1.912, 6.196], [3.622, 9.763, 8.913], [6.17, 6.789, 7.855], [6.517, 2.813, 10.848], [5.922, 2.996, 6.717], [5.887, 7.631, 6.482], [7.659, 1.902, 10.125], [8.675, 8.676, 6.83], [1.57, 9.452, 12.671], [8.685, 10.321, 6.878], [0.793, 1.795, 11.0], [0.257, 4.085, 6.021], [2.465, 3.141, 6.645], [1.324, 0.671, 15.021], [2.119, 8.528, 7.164], [7.323, 1.287, 8.645], [10.026, 3.853, 7.474], [3.101, 0.407, 6.578], [5.366, 3.873, 5.457], [5.196, 5.908, 11.436], [0.922, 7.451, 7.226], [6.526, 3.448, 12.367], [5.243, 4.499, 12.334], [9.201, 5.213, 7.875], [0.633, 6.475, 15.284], [5.277, 5.379, 9.884], [3.167, 1.871, 7.325], [7.318, 8.254, 5.992], [9.767, 2.474, 22.414], [8.412, 9.477, 23.874], [3.161, 5.973, 23.884], [8.411, 5.973, 23.876], [9.78, 5.972, 22.407], [7.11, 4.221, 23.513], [9.779, 9.475, 22.406], [1.754, 2.622, 19.571], [5.774, 2.83, 16.24], [7.003, 6.022, 20.059], [1.865, 7.723, 23.514], [7.116, 7.724, 23.505], [1.396, 7.85, 18.322], [8.353, 0.737, 21.924], [5.962, 2.476, 23.942], [0.144, 2.321, 18.391], [8.089, 7.729, 19.836], [3.103, 4.216, 21.933], [0.529, 3.038, 13.91], [1.857, 0.725, 23.521], [9.741, 4.232, 18.364], [4.127, 0.932, 18.099], [9.539, 6.021, 20.24], [9.393, 7.634, 18.205], [5.436, 9.492, 18.552], [0.709, 2.474, 23.944], [5.632, 4.221, 22.129], [5.652, 2.559, 18.263], [3.088, 4.17, 19.87], [4.527, 5.974, 22.412], [0.384, 4.221, 22.131], [5.972, 5.979, 23.934], [9.321, 1.254, 15.028], [9.484, 2.451, 20.239], [3.116, 7.726, 21.93], [5.631, 0.728, 22.13], [4.515, 2.475, 22.421], [6.997, 2.475, 19.844], [2.874, 0.774, 19.743], [6.796, 4.348, 18.243], [5.973, 9.472, 23.935], [6.953, 9.483, 20.024], [5.642, 7.725, 22.118], [9.506, 9.421, 20.241], [7.11, 0.726, 23.513], [6.681, 0.646, 18.055], [4.527, 9.475, 22.413], [0.261, 9.48, 18.641], [3.153, 2.476, 23.902], [2.74, 7.698, 19.856], [8.354, 4.215, 21.925], [8.195, 4.248, 19.787], [0.72, 5.977, 23.938], [1.705, 9.548, 20.115], [3.161, 9.477, 23.886], [4.277, 2.458, 20.218], [0.383, 0.728, 22.13], [3.102, 0.737, 21.935], [5.543, 6.004, 18.577], [4.334, 9.119, 16.707], [1.858, 4.221, 23.52], [8.404, 2.476, 23.893], [3.603, 2.601, 14.773], [0.394, 7.724, 22.121], [4.296, 7.687, 18.725], [8.367, 7.726, 21.92], [8.04, 0.728, 19.781], [0.24, 6.062, 18.397], [1.301, 5.795, 16.643], [0.719, 9.471, 23.937], [9.551, 6.154, 15.456], [0.619, 2.702, 16.53], [9.874, 4.739, 13.013], [3.426, 4.9, 15.762], [8.107, 7.482, 16.305], [3.918, 7.534, 14.624], [9.143, 6.742, 12.73], [4.286, 5.827, 20.313], [10.352, 9.71, 14.274], [2.488, 7.574, 13.141], [1.774, 5.758, 19.675], [4.18, 4.258, 18.174], [9.019, 9.267, 16.014], [9.459, 0.673, 18.317], [4.252, 9.718, 20.198], [3.186, 0.413, 16.143], [1.539, 0.499, 18.05], [5.239, 6.438, 16.536], [6.777, 7.78, 18.165], [7.453, 0.058, 15.292], [2.506, 2.981, 12.399]]}, "structure_after_r2SCAN": {"cell_angstrom": [10.5, 10.5, 29.0], "elements": "O Si O O O O Si O O O Si O O O Si O O Si O Si O Si O O O Si O Si Si O Si Si O O O O Si O O O O O Si O O O O O Si Si Si Si O O O O O O O O Si O O Si Si Si O O Si O Si O Hf O O O Hf Hf Hf O O O Hf Hf O O O Hf Hf O O Hf O O O O Hf O O Hf Hf Hf O O O O O O Hf O Hf O O O O O Hf O Hf Hf O Hf O Hf O O O O O O Hf O Hf O O O O O Hf Hf O O O O Lu Sr Lu O O O Lu Lu O O O O O Lu O O O Lu Sr", "tags": "1010111101100101101110101000101111011100001000010010101001000001011011002222222111221221121211111221122211222111212121212121212122112212121112111111111111111111111", "positions_angstrom": [[6.011, 2.397, 13.343], [9.276, 6.598, 8.774], [1.18, 9.997, 9.878], [2.996, 5.014, 5.056], [9.016, 2.78, 10.048], [8.17, 8.708, 11.057], [0.278, 2.044, 14.935], [9.975, 10.473, 11.968], [1.563, 6.036, 6.787], [8.665, 6.264, 10.227], [1.049, 0.12, 11.393], [9.256, 2.443, 7.341], [2.486, 1.594, 8.781], [8.108, 9.874, 13.437], [8.118, 1.306, 7.23], [7.612, 0.749, 11.165], [3.788, 6.675, 11.643], [5.619, 5.34, 8.328], [2.839, 0.647, 11.243], [2.626, 0.256, 9.674], [7.915, 4.104, 12.702], [3.418, 9.474, 7.31], [5.256, 0.566, 15.016], [8.483, 7.932, 8.255], [6.493, 8.525, 15.242], [4.455, 5.193, 5.759], [5.246, 6.572, 5.397], [1.819, 4.564, 6.124], [5.195, 2.145, 14.704], [4.248, 5.209, 7.417], [5.003, 7.949, 15.557], [0.109, 3.108, 10.168], [1.435, 5.8, 13.788], [0.47, 4.311, 11.182], [0.328, 7.123, 8.72], [6.528, 6.797, 11.73], [8.398, 10.067, 11.87], [1.04, 8.047, 14.882], [0.644, 3.569, 8.628], [4.739, 2.2, 7.474], [10.146, 8.079, 6.346], [4.772, 8.794, 6.735], [8.108, 7.146, 11.499], [6.522, 4.073, 7.808], [7.016, 1.912, 6.196], [3.622, 9.763, 8.913], [6.17, 6.789, 7.855], [6.492, 2.933, 10.746], [5.922, 2.996, 6.717], [5.887, 7.631, 6.482], [7.624, 1.955, 10.102], [8.675, 8.676, 6.83], [1.51, 9.493, 12.568], [8.685, 10.321, 6.878], [0.759, 1.822, 10.966], [0.257, 4.085, 6.021], [2.465, 3.141, 6.645], [1.309, 0.724, 14.82], [2.119, 8.528, 7.164], [7.323, 1.287, 8.645], [10.026, 3.853, 7.474], [3.101, 0.407, 6.578], [5.366, 3.873, 5.457], [5.182, 5.963, 11.388], [0.922, 7.451, 7.226], [6.507, 3.532, 12.273], [5.222, 4.589, 12.339], [9.201, 5.213, 7.875], [0.762, 6.47, 15.138], [5.303, 5.365, 9.88], [3.167, 1.871, 7.325], [7.318, 8.254, 5.992], [9.81, 2.51, 22.152], [8.456, 9.514, 23.613], [3.205, 6.01, 23.622], [8.455, 6.01, 23.614], [9.823, 6.009, 22.145], [7.154, 4.258, 23.252], [9.823, 9.511, 22.144], [1.81, 2.648, 19.341], [5.834, 2.873, 16.014], [7.051, 6.052, 19.826], [1.908, 7.76, 23.252], [7.16, 7.761, 23.244], [1.424, 7.88, 18.067], [8.397, 0.774, 21.662], [6.006, 2.512, 23.68], [0.201, 2.36, 18.171], [8.137, 7.75, 19.581], [3.147, 4.253, 21.671], [0.495, 3.091, 13.746], [1.901, 0.762, 23.26], [9.785, 4.255, 18.129], [4.188, 0.968, 17.863], [9.595, 6.048, 19.998], [9.427, 7.608, 17.969], [5.475, 9.521, 18.304], [0.753, 2.51, 23.682], [5.676, 4.258, 21.868], [5.688, 2.596, 18.026], [3.132, 4.208, 19.606], [4.571, 6.011, 22.15], [0.427, 4.258, 21.869], [6.015, 6.016, 23.672], [9.325, 1.324, 14.951], [9.528, 2.485, 20.002], [3.159, 7.762, 21.668], [5.675, 0.764, 21.868], [4.559, 2.512, 22.159], [7.05, 2.492, 19.575], [2.92, 0.805, 19.488], [6.85, 4.388, 18.0], [6.016, 9.509, 23.674], [6.994, 9.516, 19.769], [5.686, 7.762, 21.856], [9.554, 9.449, 19.969], [7.154, 0.763, 23.251], [6.756, 0.654, 17.759], [4.57, 9.512, 22.152], [0.286, 9.512, 18.341], [3.197, 2.513, 23.64], [2.753, 7.735, 19.597], [8.398, 4.251, 21.663], [8.244, 4.284, 19.529], [0.764, 6.014, 23.676], [1.739, 9.585, 19.843], [3.204, 9.513, 23.624], [4.334, 2.504, 19.971], [0.427, 0.765, 21.869], [3.146, 0.774, 21.673], [5.587, 6.031, 18.338], [4.332, 9.14, 16.502], [1.902, 4.258, 23.258], [8.447, 2.512, 23.631], [3.608, 2.516, 14.661], [0.438, 7.761, 21.859], [4.348, 7.726, 18.531], [8.41, 7.763, 21.658], [8.09, 0.75, 19.518], [0.292, 6.072, 18.12], [1.495, 5.798, 16.458], [0.763, 9.508, 23.675], [9.698, 6.108, 15.398], [0.696, 2.769, 16.336], [9.861, 4.817, 12.925], [3.566, 4.922, 15.449], [8.167, 7.482, 16.074], [3.978, 7.586, 14.387], [9.075, 6.858, 12.744], [4.345, 5.834, 20.063], [10.347, 9.724, 14.139], [2.477, 7.629, 12.956], [1.82, 5.791, 19.418], [4.233, 4.279, 17.916], [9.104, 9.286, 15.94], [9.51, 0.727, 18.072], [4.304, 9.771, 19.952], [3.194, 0.465, 15.912], [1.592, 0.53, 17.792], [5.249, 6.482, 16.319], [6.823, 7.798, 17.925], [7.502, 0.134, 15.301], [2.504, 3.01, 12.269]]}, "run_times": ["melt and quench of 2 cells with the learned potential PET-MAD, 64 runs (163 atoms): 2,035 to 5,457 s each on 4 vCPUs (AMD EPYC, Intel Xeon).", "r²SCAN relaxation, 127 runs (163 atoms): 138 to 1,285 s each on 16 vCPUs (AMD EPYC, Intel Xeon).", "HSE06 single point, 4 runs (163 atoms): 678 to 1,212 s each on 16 vCPUs (Intel Xeon)."]}